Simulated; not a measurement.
{"formula": "Hf2NiIr3Si4", "space_group": "P-4m2", "property": "relaxed structure and formation energy", "method": {"name": "r²SCAN", "program": "dft", "known_error": "On alloys and other crystals with few anions or none in our tests, it missed measured formation enthalpies by 0.05 eV per atom and volumes by 1.5% on average. Its competing phases and elements may have used any of our builds. Put on one zero, their energies agreed within 0.13 meV per atom in nine of ten, but about one magnetic run in fifty ended in another state."}, "notes": ["A learned potential took the relaxation's first steps, and DFT finished it. No distortion of lower symmetry was looked for, except any that an order of spins or orbitals brings, so the crystal may be unstable against one.", "The values with spin–orbit coupling rest on a further run, with no atom moved. All the others leave it out.", "The hull is built from a list of measured and predicted phases of these elements, in the same method. Most of those were relaxed by a learned potential and then loosely by DFT, which in a few left the potential's cell as it was.", "In our tests the cohesive energies of 22 transition metals missed by 0.4 eV per atom on average, and a compound carries its elements' errors in proportion.", "The states at the Fermi level are averaged over about 0.1 eV.", "A label such as Ir1 counts that element's sites, in the structure's order.", "Our list of phases has no other structure of this formula, so none was compared."], "values": {"formation_energy_eV_per_atom": -0.871, "energy_above_hull_meV_per_atom": 81, "cohesive_energy_eV_per_atom": 6.61, "band_gap_eV": 0.0, "states_at_fermi_level_per_eV_per_atom": 0.45, "unenhanced_sommerfeld_coefficient_mJ_per_K2_per_mol_of_atoms": 1.07, "density_g_per_cm3": 12.18, "volume_Å3_per_atom": 15.06, "magnetic_order": "none", "formation_energy_with_spin_orbit_eV_per_atom": -0.87, "band_gap_with_spin_orbit_eV": 0.0, "states_at_fermi_level_with_spin_orbit_per_eV_per_atom": 0.48, "dimensions_of_bonding": 3, "is_polar": false, "nearest_neighbours_Å": {"Ir–Si": 2.34, "Ni–Si": 2.38, "Hf–Si": 2.82}, "neighbours": {"Hf": "8 Si (4 at 2.82 and 4 at 3.47 Å), 2 Ni at 3.02 Å, 6 Ir (2 at 3.02 and 4 at 3.03 Å) and 4 Hf at 3.78 Å", "Ni": "4 Si at 2.38 Å, 4 Ir at 2.67 Å and 4 Hf at 3.02 Å [cuboctahedron]", "Ir1": "4 Si at 2.38 Å, 4 Ni at 2.67 Å and 4 Hf at 3.02 Å [distorted cuboctahedron]", "Ir2": "5 Si (1 at 2.34 and 4 at 2.41 Å) and 4 Hf at 3.03 Å", "Si1 and Si2": "4 Ir at 2.41 Å, 4 Si at 2.67 Å and 4 Hf at 3.47 Å", "Si3": "3 Ir (1 at 2.34 and 2 at 2.38 Å), 2 Ni at 2.38 Å and 4 Hf at 2.82 Å"}, "shortest_distances_of_other_pairs_Å": {"Ni–Ni": 3.78, "Ir–Ir": 3.78}, "lowest_mixture_of_other_formulas": [{"formula": "HfIrSi", "space_group": "Pnma", "share_of_atoms": 0.568, "formation_energy_eV_per_atom": -1.16, "structure_is_by_analogy": true}, {"formula": "Ni5Ir7Si12", "space_group": "P1", "share_of_atoms": 0.379, "formation_energy_eV_per_atom": -0.665, "structure_is_from": "our own calculations"}, {"formula": "HfNi2Si2", "space_group": "I4/mmm", "share_of_atoms": 0.053, "formation_energy_eV_per_atom": -0.774, "structure_is_from": "the Materials Project"}], "energy_above_that_mixture_meV_per_atom": 81}, "structure": {"cell": {"a": 3.778, "c": 10.551}, "sites": [["Hf", "2g", 0, 0.5, 0.2236], ["Ni", "1a", 0, 0, 0], ["Ir", "1b", 0.5, 0.5, 0], ["Ir", "2g", 0, 0.5, 0.6412], ["Si", "1c", 0.5, 0.5, 0.5], ["Si", "1d", 0, 0, 0.5], ["Si", "2g", 0, 0.5, 0.8633]], "relaxed_in": "r²SCAN", "before_relaxation": {"source": "a calculated one from the Alexandria database", "space_group": "P-4m2", "cell": {"a": 3.794, "c": 10.671}, "sites": [["Hf", "2g", 0, 0.5, 0.2217], ["Ni", "1a", 0, 0, 0], ["Ir", "1b", 0.5, 0.5, 0], ["Ir", "2g", 0, 0.5, 0.6414], ["Si", "1c", 0.5, 0.5, 0.5], ["Si", "1d", 0, 0, 0.5], ["Si", "2g", 0, 0.5, 0.8626]]}}, "notes_on_the_results": {"notes": ["The formation energy is relative to hcp Hf, ferromagnetic fcc Ni, fcc Ir and diamond Si.", "No lower state came from starting with parallel spins."]}, "run_times": {"relaxation_and_ground_state": ["The learned potential PET-OMat, first guess at the structure, which DFT may not use (10 atoms): 8 s on 4 vCPUs (AMD EPYC).", "r²SCAN single point, 5 runs (10 atoms): from 9 s (200 k-points, light settings) to 18 s (588 k-points) on 4 vCPUs (AMD EPYC), summing to 72 s.", "r²SCAN relaxation (10 atoms, 256 k-points, 6 steps): 20 s on 4 vCPUs (AMD EPYC).", "r²SCAN single point with band energies (10 atoms, 288 k-points, bands at 156 k-points): 9 s on 16 vCPUs (AMD EPYC).", "r²SCAN single point with density of states (10 atoms, 128 k-points, 1,024-point k-mesh for the density of states): 20 s on 4 vCPUs (AMD EPYC).", "r²SCAN+SOC single point with density of states (10 atoms, 128 k-points, 1,024-point k-mesh for the density of states): 24 s on 16 vCPUs (AMD EPYC).", "Together these used 17 vCPU-minutes."]}}